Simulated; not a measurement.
{"formula": "Cs2Sr2NpO6", "space_group": "C2/m", "property": "relaxed structure and formation energy", "method": {"name": "r²SCAN", "program": "dft", "known_error": "On compounds of Pa to Cm in our tests, with or without rVV10, it missed over 50 measured formation enthalpies by 0.07 to 0.08 eV per atom and 147 volumes by 2.2% on average."}, "notes": ["A learned potential took the relaxation's first steps, and DFT finished it. No distortion of lower symmetry was looked for, except any that an order of spins or orbitals brings, so the crystal may be unstable against one.", "The values with spin–orbit coupling rest on a further run, with no atom moved and the spins started along c. All the others leave it out. With Pa to Cm we haven't tested the coupling's effect on the formation energy against measurement, and it can differ much between functionals and between programs.", "The hull is built from a list of measured and predicted phases of these elements, in the same method. Most of those were relaxed by a learned potential and then loosely by DFT, which in a few left the potential's cell as it was.", "In our tests the cohesive energies of Th to Cm missed by up to 1 eV per atom.", "A label such as O1 counts that element's sites, in the structure's order.", "The formation energy is relative to bcc Cs, fcc Sr (ferromagnetic in r²SCAN, unlike the real metal; the moments lower that metal by about 8 meV per Sr atom), α-Np and O₂ molecules.", "Our list of phases has no other structure of this formula, so none was compared.", "A partly filled 5f shell has several states in r²SCAN, and a calculation can end in one that is up to 0.1 eV per atom above the lowest, with another gap and another ranking of the magnetic orders.", "The moments on neptunium are the spins alone, without the orbital moment, which opposes the spin and is usually as large or larger. The real moments on neptunium, and their order, may be quite different, or they may vanish.", "Neptunium has no stable isotope, so this crystal is radioactive.", "With spin–orbit coupling a gap in r²SCAN is usually too narrow, so it needn't be nearer the real one than the gap without.", "r²SCAN can choose the wrong magnetic order, or give one to a crystal that really has none."], "caution": "Some of these results are doubtful; see the notes after them.", "structure": {"cell": {"a": 6.346, "b": 10.735, "c": 7.22, "beta": 106.88}, "sites": [["Cs", "4g", 0, 0.1706, 0], ["Sr", "4h", 0, 0.3363, 0.5], ["Np", "2c", 0, 0, 0.5], ["O", "4i", 0.2198, 0, 0.3342], ["O", "8j", 0.1914, 0.1434, 0.66]], "relaxed_in": "r²SCAN", "before_relaxation": {"source": "a calculated one from the Alexandria database", "space_group": "C2/m", "cell": {"a": 6.39, "b": 10.822, "c": 7.284, "beta": 106.57}, "sites": [["Cs", "4g", 0, 0.1696, 0], ["Sr", "4h", 0, 0.3361, 0.5], ["Np", "2c", 0, 0, 0.5], ["O", "4i", 0.2207, 0, 0.3344], ["O", "8j", 0.1903, 0.1431, 0.6597]]}}, "values": {"formation_energy_eV_per_atom": -2.786, "energy_above_hull_meV_per_atom": 21, "cohesive_energy_eV_per_atom": 5.18, "band_gap_eV": 2.23, "gap_is_direct": true, "least_direct_gap_eV": 2.23, "density_g_per_cm3": 5.46, "volume_Å3_per_atom": 21.39, "magnetic_order": "ferromagnetic", "kind_of_order_is_decided_in_this_method": false, "net_moment_μB_per_formula_unit": 1.0, "formation_energy_with_spin_orbit_eV_per_atom": -2.813, "band_gap_with_spin_orbit_eV": 1.91, "dimensions_of_bonding": 3, "is_polar": false, "nearest_neighbours_Å": {"Np–O": 2.09, "Sr–O": 2.51, "Cs–O": 3.03}, "neighbours": {"Cs": "6 O (2 at 3.03, 2 at 3.05 and 2 at 3.33 Å)", "Sr": "6 O (2 at 2.51, 2 at 2.54 and 2 at 2.56 Å)", "Np": "6 O at 2.09 Å [NpO₆ octahedron, angles 85 to 95°]", "O1": "1 Np at 2.09 Å, 2 Sr at 2.54 Å and 2 Cs at 3.03 Å", "O2": "1 Np at 2.09 Å, 2 Sr at 2.51 and 2.56 Å and 2 Cs at 3.05 and 3.33 Å"}, "shortest_distances_of_other_pairs_Å": {"Sr–Sr": 3.51, "Cs–Cs": 3.6, "Sr–Np": 3.61}, "lowest_mixture_of_other_formulas": [{"formula": "Cs4NpO5", "space_group": "I4/m", "share_of_atoms": 0.455, "formation_energy_eV_per_atom": -2.324, "structure_is_by_analogy": true}, {"formula": "Sr3NpO6", "space_group": "R-3", "share_of_atoms": 0.455, "formation_energy_eV_per_atom": -3.258, "structure_is_from": "Alexandria"}, {"formula": "SrO", "space_group": "Fm-3m", "share_of_atoms": 0.091, "formation_energy_eV_per_atom": -2.976, "structure_is_from": "the Materials Project"}], "energy_above_that_mixture_meV_per_atom": 21}, "notes_on_the_results": {"notes": ["The lowest orders that were compared lie within 1 meV per magnetic atom of each other, so in this method the crystal would order only below about 10 K, if at all, unless other pairs of spins couple more strongly.", "Through its 6 O, Sr shares edges with 3 Sr and 3 Np. Through its 6 O, Np shares edges with 6 Sr. That count leaves out Cs.", "The magnetic order is undecided, since the lowest states are too close to rank with confidence.", "The band gap is direct, at Γ. Both edges of the gap belong to the majority spin. The valence bands are as high at the zone-boundary point k = (0, 0, 0.5), to within 0.01 eV. r²SCAN puts the filled 5f levels of neptunium too high and the empty ones too low, so the real gap may be much wider than r²SCAN's, as it was by 1.5 to 2 eV in our tests of three dioxides. Here k is in the reciprocal axes of the conventional cell."]}, "run_times": {"relaxation_and_ground_state": ["The learned potential PET-OMat, first guess at the structure, which DFT may not use (11 atoms): 7 s on 4 vCPUs (AMD EPYC).", "r²SCAN single point, 9 runs: from 7 s (11 atoms, 24 k-points, light settings) to 66 s (22 atoms, 12 k-points, spin-polarised, light settings) on 4 vCPUs (Intel Xeon), summing to 5.1 min.", "r²SCAN single point, 11 runs (spin-polarised): from 20 s to 53 s (both of those: 22 atoms, 18 k-points, light settings) on 16 vCPUs, summing to 5.7 min.", "r²SCAN relaxation (11 atoms, 45 k-points, spin-polarised, 6 steps): 18 s on 16 vCPUs (AMD EPYC).", "r²SCAN single point with band energies, 2 runs (11 atoms, 192 k-points, spin-polarised): 33 s (bands at 30 k-points) and 50 s (bands at 109 k-points) on 16 vCPUs (Intel Xeon).", "r²SCAN single point with band energies (11 atoms, 24 k-points, bands at 15 k-points, spin-polarised): 38 s on 4 vCPUs (Intel Xeon).", "r²SCAN+SOC single point with band energies, 2 runs (11 atoms, 24 k-points): 27 s (bands at 15 k-points) and 2.5 min (with a search for the band edges over many further k-points) on 16 vCPUs.", "Together these used 3.1 vCPU-hours."]}}